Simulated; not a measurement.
{"formula": "Ce4Si3S12", "space_group": "R3c", "property": "band gap and magnetic moments under pressure", "method": {"name": "r²SCAN, from cells of slightly less and more volume with the shape and atoms relaxed, at 0 K", "program": "dft", "known_error": "In our tests of r²SCAN on nine mostly stiff crystals without moments, the gap's dE/d ln V was on average 1.0 eV from the measured one and its dE/dP 7 meV per GPa, though a soft crystal's error per GPa can be many times that, and those tests say nothing of a magnet's slopes."}, "notes": ["The remaining notes are on the crystal's structure and ground state.", "A real form can lie above another if it is made at high pressure or temperature. DFT can also misrank two forms, as r²SCAN puts rutile above anatase, and hcp Co above bcc.", "r²SCAN leaves the 4f electron of trivalent Ce at the Fermi level, which can make an insulator a metal. A partly filled 4f shell has several states in r²SCAN, and a calculation can end in one that is up to 0.1 eV per atom above the lowest.", "r²SCAN can choose the wrong magnetic order, or give one to a crystal that really has none."], "caution": "Some of these results are doubtful; see the notes after them.", "values": {"gap_slope_with_pressure_meV_per_GPa": null, "gap_slope_with_log_volume_eV": null, "least_direct_gap_slope_with_log_volume_eV": null, "log_moment_slope_with_log_volume": null, "hydrostatic_bulk_modulus_GPa": null}, "structure": {"cell": {"a": 19.297, "c": 8.015}, "sites": [["Ce", "6a", 0, 0, 0], ["Ce", "18b", 0.0035, 0.2319, 0.2083], ["Si", "18b", 0.1476, 0.4671, 0.3233], ["S", "18b", 0.0014, 0.268, 0.8479], ["S", "18b", 0.083, 0.2013, 0.5072], ["S", "18b", 0.1256, 0.06, 0.75], ["S", "18b", 0.1534, 0.3811, 0.1696]], "relaxed_in": "r²SCAN", "starting_structure": "a measured one from the Crystallography Open Database"}, "ground_state": {"method": "r²SCAN", "program": "dft", "energy_above_hull_meV_per_atom": 13, "band_gap_eV": 0.84, "magnetic_order": "ferromagnetic", "kind_of_order_is_decided_in_this_method": false}, "notes_on_the_results": {"notes": ["Under pressure the energy jumps in a strained cell, as it does where the electrons end in another state, so no slope is given.", "Its elastic constants didn't settle whether the structure is mechanically stable, and these results are for it with its symmetry kept.", "The remaining notes are on the crystal's structure and ground state.", "The crystal lies 13 meV per atom above another structure of this formula, one built by analogy with a form of Gd₄Si₃S₁₂, in space group P2_1/c.", "The magnetic order is undecided, since the lowest states are too close to rank with confidence.", "Beside the open 4f shell of trivalent Ce, the gap in r²SCAN usually opens at the 4f levels, and one of this size was typically a third of HSE06's in our tests."]}, "run_times": {"this_property": ["r²SCAN relaxation in a fixed cell, with its SCF unconverged, 5 runs (38 atoms, 54 k-points, spin-polarised): 4.2 to 7.5 min each on 16 vCPUs (AMD EPYC), summing to 32 min.", "r²SCAN relaxation in a fixed cell, 5 runs (38 atoms, 54 k-points, spin-polarised): from 23 min to 40 min (both of those: 6 steps) on 32 vCPUs, summing to 2.7 h.", "Together these used 95 vCPU-hours."]}}